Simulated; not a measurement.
{"formula": "ScNbSi2O8", "space_group": "I-4m2", "property": "effective masses", "method": {"name": "r²SCAN without spin–orbit coupling or phonons, as the bare bands' conductivity masses, averaged over each edge's carriers at 300 K", "program": "The DFT code and BoltzTraP2 26.3.1", "known_error": "In our tests against HSE06 with spin–orbit coupling, r²SCAN's mean masses were 8% off for the electrons of 12 semiconductors and 13% off for the holes of nine, which were mostly too light."}, "notes": ["A carrier's mass is the harmonic mean over directions.", "The distance to the next band is the least at one k-point, among the states within 0.1 eV of the edge.", "Coordinates of k are in the reciprocal axes of the conventional cell.", "The remaining notes are on the crystal's structure and ground state.", "In a wide-gap oxide of Ti, V, Nb, Ta, Mo or W, the gap in r²SCAN is typically 0 to 15% below the measured edge of absorption, by our tests."], "values": {"electron_mass_mₑ": 2.6, "electron_masses_by_direction_mₑ": {"in the ab plane": 2.1, "along c": 4.9}, "electron_density_of_states_mass_mₑ": 5.6, "effective_density_of_conduction_states_at_300_K_per_cm3": 3.3e+20, "conduction_bottom_at": "zone-boundary point k = (0.5, 0.5, 0)", "distance_to_the_next_conduction_band_eV": 1.0, "hole_mass_mₑ": 2.5, "hole_masses_by_direction_mₑ": {"in the ab plane": 1.9, "along c": 6.2}, "hole_density_of_states_mass_mₑ": 3.5, "effective_density_of_valence_states_at_300_K_per_cm3": 1.7e+20, "valence_top_at": "Γ", "distance_to_the_next_valence_band_eV": 0.23}, "structure": {"cell": {"a": 6.491, "c": 5.913}, "sites": [["Sc", "2a", 0, 0, 0], ["Nb", "2c", 0, 0.5, 0.25], ["Si", "2b", 0, 0, 0.5], ["Si", "2d", 0, 0.5, 0.75], ["O", "8i", 0.1924, 0, 0.6754], ["O", "8i", 0.3184, 0, 0.0621]], "relaxed_in": "r²SCAN", "starting_structure": "a calculated one from the Alexandria database"}, "ground_state": {"method": "r²SCAN", "program": "dft", "energy_above_hull_meV_per_atom": 44, "magnetic_order": "none"}, "run_times": {"this_property": ["r²SCAN single point with band energies, 2 runs (12 atoms, 72 k-points): 8 s (bands at 1 k-point) and 13 s (bands at 59 k-points) on 4 vCPUs (AMD EPYC).", "r²SCAN single point with band energies, 4 runs (12 atoms, 72 k-points): from 9 s (bands at 163 k-points) to 15 s (bands at 320 k-points) on 16 vCPUs (AMD EPYC), summing to 51 s.", "BoltzTraP2, band interpolation and Boltzmann transport (12 atoms, 4 bands, 463 irreducible k-points): 6 s on 4 vCPUs (AMD EPYC).", "Together these used 15 vCPU-minutes."]}}